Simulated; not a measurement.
{"formula": "YPdPtAl", "space_group": "P-6m2", "property": "Bader charges", "method": {"name": "r²SCAN, with Bader's analysis of the density", "program": "our DFT code", "known_error": "In our tests on over 100 crystals, our DFT code's and VASP's mean charges of an element differed by 0.01 e in the median, and by about 0.3 e at most, in perchlorates, where our DFT code's match a calculation with all the electrons."}, "notes": ["A Bader charge is not an oxidation state: in a salt it's usually smaller, and in an alloy it also counts how the atoms share the space.", "Our own script averages the atoms' charges, and gives any maximum of the density on a bond between two like atoms of a non-metal or metalloid to those atoms.", "Electrons between the atoms, as in an electride, count as an atom's unless the density has a maximum there.", "The values leave out spin–orbit coupling."], "structure": {"cell": {"a": 4.329, "c": 9.217}, "sites": [["Y", "1a", 0, 0, 0], ["Y", "1d", "1/3", "2/3", 0.5], ["Pd", "2g", 0, 0, 0.333], ["Pt", "2h", "1/3", "2/3", 0.1755], ["Al", "2i", "2/3", "1/3", 0.2436]], "relaxed_in": "r²SCAN", "starting_structure": "a calculated one from the Open Quantum Materials Database"}, "values": {"mean_charges_e": {"Y": 1.8, "Pd": -1.35, "Pt": -2.16, "Al": 1.71}, "mean_basin_volumes_Å3": {"Y": 14.7, "Pd": 23.5, "Pt": 28.0, "Al": 8.6}}, "ground_state": {"method": "r²SCAN", "program": "our DFT code", "energy_above_hull_meV_per_atom": 19, "magnetic_order": "none"}, "run_times": {"this_property": ["Our DFT code, r²SCAN single point with Bader charges (8 atoms, 864 k-points): 19 s on 4 vCPUs (AMD EPYC)."]}}